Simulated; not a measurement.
{"property": "capture of carriers at a defect's level", "host": "monoclinic HfO₂", "formula": "HfO2", "space_group": "P2_1/c", "defect": "Ba on a site of Hf next to Nb on a site of Hf", "symbol": "Ba_Hf–Nb_Hf", "level": "(0/-1)", "series": ["Capture at the levels of Ba_Hf–Nb_Hf in monoclinic HfO₂", "Capture at the (0/-1) level of Ba_Hf in monoclinic HfO₂, alone and with a neighbouring defect", "Capture at the (0/-1) level of Nb_Hf in monoclinic HfO₂, alone and with a neighbouring defect"], "method": "Every value is calculated by DFT, and not measured, in our plane-wave PAW DFT code. Each is under its method's name: the screened hybrid HSE06; DD-r²SCAN, which is r²SCAN with a share of 1/ε∞ = 0.22 of unscreened exact exchange; the middle-range hybrid HISS; or plain r²SCAN, whose gap is too narrow. The cell has 144 sites, on r²SCAN's lattice, with one mean-value k-point and smooth cutoffs centred on 510 eV (HSE06 and HISS) and 540 eV (DD-r²SCAN and r²SCAN). Each charge's start came from a search of many sites, shapes and spins in r²SCAN and HSE06, on an earlier build. HSE06 relaxed those starts. To find two states that a downhill path joins, one charge's structure is then given the other charge and relaxed. Each method relaxed both states at those spins, and followed each along the line through the minima, with closed shells kept unpolarised. Lower electronic states were searched for at both minima's structures, and not at the other points. The points take a looser SCF tolerance than the default, which moved a test's energy by under 0.2 meV. Where the carrier leaves its orbital on the defect, the difference of the two curves is extended as a straight line. Levels have Kumagai and Oba's correction (Phys. Rev. B 89, 195205), and count from that method's own band edges. The ions beyond the cell are added, as a second vibration that a point charge displaces, to the relaxation energies, Huang–Rhys factors, light, barriers and cross-sections. Cross-sections follow Alkauskas, Yan and Van de Walle (Phys. Rev. B 90, 075202), on each method's anharmonic curves. All take HSE06's electron–phonon coupling with the bands within 26 meV of the edge, uncorrected for the cell's charge, and a point charge's Sommerfeld factor at HSE06's harmonic mean mass. That analysis is by our own code. There is no spin–orbit coupling, dispersion term, vibrational entropy or narrowing of the gap by vibrations.", "lab_check": {"result": "This kind missed most of the marks that were set before it was compared with measurements. Only its levels passed. The figures are HSE06's, mostly for Si, Ge and GaN, and no gate oxide or silicon nitride was checked.", "levels": "Passed in HSE06 and DD-r²SCAN, and missed in the other two. 55 of 57 were found, and missed by 0.13 eV on average (10% of the gap), and by up to 0.67. DD-r²SCAN's missed by 0.13, HISS's by 0.18 and r²SCAN's by 0.28. Differences within a host missed by 0.14 eV, which is 90% of their mean size, though those over 0.2 eV had the right sign in 93% of pairs. The only three in oxides (Ga₂O₃ and ZnO) were all about 0.4 eV too shallow (34 to 71% of their depth). HSE06's gaps of GaN and AlN are 8% too narrow, and the other hybrids' 5 to 16% too wide. Oxides' gaps may be further off.", "relaxation_energies": "Missed. 20 were too large by 0.17 eV on average (53% of the measured mean), as an offset and not a factor, and the other hybrids' were larger still. In GaN about 0.07 eV of that comes from how the measured ones are defined. Changes within a host were good to 28%, and those over 0.1 eV had the right sign in 96% of pairs. Ten phonon energies were 37% too low, largely as they leave out the ions beyond the cell.", "light": "Missed. All 16 energies were too low, by 0.45 eV on average (17%; DD-r²SCAN's missed by 12% and HISS's by 11%) and by up to 1.3 in ZnO, though changes over 0.2 eV within a host all had the right sign. Ten widths in GaN were within 11% on average, but their order was unreliable.", "cross_sections": "Missed badly. 30 of 44 got a value. The 16 that release under three times their relaxation energy were off by a median factor of 10, and by up to 10⁵. The other 14 were off by a median factor of about 6,000, and by up to 10¹⁰ or more, nearly all too low, as were all 7 at attractive centres.", "barriers": "Missed. The cross-sections' own had a value for only 11, which missed by 0.02 eV on average, or as much as their size. Of the 16 classical barriers on the curves, 8 were under 0.1 eV, and the rest were 0.12 to 2.3 eV. So a high barrier or a small cross-section here doesn't show that the real capture is slow."}, "known_error": "A random sample, of 69 levels of 25 defects, was repeated in HSE06 in a cell about twice as large, at one k-point. In gaps over 2 eV the levels moved by 0.3% of the gap on average, the relaxation energies by 1.5% of their mean and the barriers by 5% of theirs. In narrower gaps those were 1.3%, 7% and 27%, the last mostly in a few cases. Cross-sections typically moved under twofold, but at worst by over 10⁵ (in Ge). By the later, fuller set of those repeats, about one in nine distances between the minima, and one in seven Huang–Rhys factors, moved by 10% or more. Searching 26 crossings in all coordinates changed their barriers by about 20% of their mean, and lowered 5 by over 0.1 eV. In a small cell, VASP's HSE06 repeated 172 sums of the two relaxation energies to 0.3% of their mean in the wider gaps, and to 0.5% in the narrower. In one more it ended in another electronic state, and was 55% higher. A barrier that rests on an extended curve is rough. Searching 61 defects again, with three times the random moves, found a lower state at 7 of their 183 stable charges (4%).", "definitions": "Q is the mass-weighted distance along the straight line from the higher charge's minimum (x = 0) to the lower's (x = 1). A charge's relaxation energy is its energy at the other's structure above its own minimum. Its phonon energy is from the cell's curvature along Q about that minimum, and its Huang–Rhys factor counts the phonons in its relaxation. A barrier on the curves is the least classical energy at which the two states meet, with the carrier at its band's edge. Tunnelling or a crossing off the line can make a real activation energy far lower, and a repulsive centre's field adds to it. Marcus's is (released − λ)²/4λ, for the mean relaxation energy λ, where the two are within twofold. A capture is inverted if it releases more than the final charge's relaxation energy. Light's energies are vertical ones, between the level and that band's edge. They're given where they lie in the gap and both charges keep the carrier on the defect, and don't show that it glows. A width is at half height, for a Gaussian. It takes one vibration along the line for all those in the cell, and so is narrower than they would give wherever soft and stiff ones both take part. A cross-section is for direct capture by many phonons alone, into one final structure, and is the coefficient over √(3kT/m), with the density-of-states mass. It leaves out capture through excited or hydrogen-like states, other vibrations, Auger capture and light, so a real one can be far larger. The carrier is taken to be in its band, though many oxides trap holes by themselves. A host's atom between the sites, with an empty site beside it, has sometimes just swung aside by about 1 Å, with its bonds whole. A small v is a vacancy.", "notes_with_values_in_HSE06_unless_they_name_another_method": ["In this host HSE06 traps a hole with no defect, about 0.11 eV from its band's edge. So a defect binds one only by as much as its level is deeper than that.", "Some of these results are doubtful; see the notes after them."], "band_gap_eV": {"HSE06": 5.72, "DD-r²SCAN": 6.58, "HISS": 6.58, "r²SCAN": 4.59}, "level_above_valence_band_eV": {"HSE06": 1.4, "DD-r²SCAN": 1.87, "HISS": 1.86, "r²SCAN": 0.75}, "distance_between_the_minima_u½Å": {"HSE06": 4.83, "DD-r²SCAN": 5.0, "HISS": 4.86, "r²SCAN": 4.78}, "longest_move_of_an_atom_Å": {"HSE06": 0.29, "DD-r²SCAN": 0.31, "HISS": 0.32, "r²SCAN": 0.28}, "part_of_each_relaxation_energy_from_ions_beyond_the_cell_eV": 0.28, "states": [{"charge": 0, "net_spin_μB": 1, "structure_in_HSE06": "One Ba lies 0.37 Å from a 7-fold site of Hf, with 8 O at 2.39 to 3.29 Å. One Nb lies on a 7-fold site of Hf, with 7 O at 1.82 to 2.26 Å. Those two atoms are 3.95 Å apart.", "relaxation_is_a_rough_one_from_an_extended_curve_in": "r²SCAN", "relaxation_energy_eV": {"HSE06": 1.21, "DD-r²SCAN": 1.32, "HISS": 1.4, "r²SCAN": 0.92}, "phonon_energy_meV": {"HSE06": 20, "DD-r²SCAN": 21, "HISS": 22, "r²SCAN": 18}, "Huang_Rhys_factor": {"HSE06": 49.0, "DD-r²SCAN": 54.0, "HISS": 54.0, "r²SCAN": 39.0}}, {"charge": -1, "net_spin_μB": 0, "structure_in_HSE06": "One Ba lies on a 7-fold site of Hf, with 7 O at 2.33 to 2.57 Å. One Nb lies on a 7-fold site of Hf, with 7 O at 1.81 to 2.23 Å. Those two atoms are 4.00 Å apart.", "relaxation_energy_eV": {"HSE06": 1.63, "DD-r²SCAN": 1.7, "HISS": 1.78, "r²SCAN": 1.44}, "phonon_energy_meV": {"HSE06": 22, "DD-r²SCAN": 22, "HISS": 23, "r²SCAN": 21}, "Huang_Rhys_factor": {"HSE06": 64.0, "DD-r²SCAN": 68.0, "HISS": 69.0, "r²SCAN": 58.0}}], "electron_capture": {"reaction": "Ba_Hf–Nb_Hf(0) + e⁻ → Ba_Hf–Nb_Hf(-1)", "centre": "neutral", "energy_released_eV": {"HSE06": 4.32, "DD-r²SCAN": 4.71, "HISS": 4.71, "r²SCAN": 3.84}, "barrier_rests_on_an_extended_curve_in": "HSE06", "Marcus's_barrier_eV": {"HSE06": 1.49, "DD-r²SCAN": 1.7, "HISS": 1.53, "r²SCAN": 1.5}, "emitted_light_eV": {"HSE06": 2.69, "DD-r²SCAN": 3.01, "HISS": 2.93, "r²SCAN": 2.4}, "its_width_at_0_K_eV": {"HSE06": 0.56, "DD-r²SCAN": 0.56, "HISS": 0.58, "r²SCAN": 0.52}, "absorbed_light_that_frees_the_carrier_eV": {"HSE06": 5.53, "DD-r²SCAN": 6.03, "HISS": 6.12}, "direct_multiphonon_cross_section_at_300_K_cm²": {"HSE06": "under 1e-24", "DD-r²SCAN": "under 1e-24", "HISS": "under 1e-24", "r²SCAN": 1.5e-24}, "in_HSE06": {"coupling_eV_per_u½Å": 0.017, "coupling_taken_at": "Ba_Hf–Nb_Hf(-1)", "Sommerfeld_factor_at_300_K": 1.0}}, "hole_capture": {"reaction": "Ba_Hf–Nb_Hf(-1) + h⁺ → Ba_Hf–Nb_Hf(0)", "centre": "attractive", "energy_released_eV": {"HSE06": 1.4, "DD-r²SCAN": 1.87, "HISS": 1.86, "r²SCAN": 0.75}, "barrier_rests_on_an_extended_curve_in": "HSE06, DD-r²SCAN, HISS and r²SCAN", "barrier_on_the_curves_eV": {"HSE06": 0.01, "HISS": 0.06, "r²SCAN": 0.01}, "Marcus's_barrier_eV": {"HSE06": 0.0, "DD-r²SCAN": 0.02, "HISS": 0.01, "r²SCAN": 0.04}, "emitted_light_eV": {"HSE06": 0.19, "DD-r²SCAN": 0.55, "HISS": 0.46}, "its_width_at_0_K_eV": {"DD-r²SCAN": 0.44}, "absorbed_light_that_frees_the_carrier_eV": {"HSE06": 3.03, "DD-r²SCAN": 3.57, "HISS": 3.64, "r²SCAN": 2.19}, "doubts_on_the_cross_section": "A value over 1.4e-14 cm² passes what s-wave scattering allows at 300 K, so it only shows that the capture is very fast.", "direct_multiphonon_cross_section_at_300_K_cm²": {"HSE06": 2.9e-14, "DD-r²SCAN": 3.5e-15, "HISS": 8e-15, "r²SCAN": 2.8e-14}, "its_range_among_the_hybrids_in_decades": 0.9, "in_HSE06": {"coupling_eV_per_u½Å": 0.0051, "coupling_taken_at": "Ba_Hf–Nb_Hf(0)", "Sommerfeld_factor_at_300_K": 15.0, "coefficient_at_300_K_cm³_per_s": 1.9e-07, "cross_section_cm²": {"150 K": 5.5e-14, "450 K": 1.9e-14}, "its_activation_energy_near_300_K_eV": -0.02}}, "agreement_between_methods": {"the_level_lies": {"in the gap's lower half": "HSE06, DD-r²SCAN, HISS and r²SCAN"}, "the_lower_barrier_on_the_curves_is": {"the hole's": "HSE06, DD-r²SCAN, HISS and r²SCAN"}, "the_electron's_capture_is": {"inverted": "HSE06, DD-r²SCAN, HISS and r²SCAN"}, "the_hole's_capture_is": {"inverted": "HSE06, DD-r²SCAN and HISS", "not inverted": "r²SCAN"}, "range_of_λ_among_the_hybrids_as_percent_of_its_mean": 12}, "atoms_in_HSE06": {"orbital_that_takes_the_carrier": "By Löwdin's projections at x = 0.5 and one k-point, which can make like atoms differ, it has 39% on O9 (mostly p) and 39% on O14 (mostly p), and 8% on the half of the atoms that is furthest from the defect.", "bonds_and_near_distances_that_change_most_Å_from_0_to_-1": ["O9–O14 2.04 → 2.35", "Hf2–O14 2.740 → 2.441", "O13–Ba1 3.287 → 3.513", "Hf1–O9 2.896 → 3.084", "O15–Hf2 2.078 → 2.210", "Hf3–O14 2.136 → 2.034", "Ba1–O9 2.429 → 2.331"], "columns": "atom | place at x = 0, in Å from the defect's middle | move to x = 1, in Å | moments at x = 0 and 1, in μB | Bader charges likewise", "nearest_atoms": ["Ba1 | -1.32 -1.46 0.17 | -0.18 0.08 0.02 | 0.04 0.00 | 1.58 1.55", "Nb1 | 1.32 1.46 -0.17 | 0.00 -0.03 -0.01 | 0.00 0.00 | 2.91 2.91", "O1 | -0.27 0.61 -0.43 | 0.00 -0.01 -0.01 | 0.00 0.00 | -1.20 -1.19", "O2 | 0.24 2.93 0.48 | 0.01 -0.01 -0.01 | 0.00 0.00 | -1.29 -1.30", "O3 | 1.97 0.05 1.21 | 0.01 -0.04 0.00 | 0.00 0.00 | -1.36 -1.37", "O4 | 2.86 2.48 -1.11 | 0.00 -0.01 0.00 | 0.00 0.00 | -1.37 -1.37", "O5 | 0.66 2.03 -2.08 | 0.00 -0.01 -0.01 | 0.00 0.00 | -1.32 -1.32", "O6 | 2.44 2.46 1.47 | 0.00 -0.03 -0.01 | 0.00 0.00 | -1.38 -1.38", "O7 | 2.36 -0.16 -1.36 | 0.00 0.00 0.01 | 0.00 0.00 | -1.39 -1.39", "O8 | -2.45 -2.91 -1.36 | 0.00 -0.01 -0.02 | 0.00 0.00 | -1.38 -1.39", "O9 | 0.87 -2.35 0.71 | -0.26 0.08 -0.10 | 0.41 0.00 | -1.10 -1.34", "O10 | -0.75 -0.56 2.44 | -0.01 0.01 0.01 | 0.00 0.00 | -1.34 -1.34", "O11 | -2.84 -2.95 1.53 | -0.04 -0.01 0.03 | 0.00 0.00 | -1.39 -1.38", "O12 | -2.74 -0.09 -1.50 | -0.05 0.04 -0.04 | 0.01 0.00 | -1.39 -1.40", "O13 | 0.49 -3.11 -2.02 | 0.06 -0.04 -0.02 | 0.00 0.00 | -1.38 -1.37", "Hf1 | 3.49 -1.20 0.24 | 0.01 -0.05 0.04 | 0.00 0.00 | 2.78 2.78", "Hf2 | 1.35 -4.00 -0.33 | 0.02 0.14 0.14 | 0.00 0.00 | 2.75 2.75", "Hf3 | 3.12 -4.29 2.92 | 0.01 0.04 -0.03 | 0.01 0.00 | 2.76 2.76", "O15 | 2.43 -5.41 -1.41 | 0.00 0.02 0.02 | 0.00 0.00 | -1.41 -1.42"]}, "curves_in_HSE06": {"columns": "x | Q in u½Å | the cell's energy in eV above its own minimum, of Ba_Hf–Nb_Hf(0) | of Ba_Hf–Nb_Hf(-1). Brackets mark a point that the curve leaves out, as one charge's electrons are changing their state there or before it, and a dash one that wasn't obtained.", "points": ["-1.38 | -6.66 | 2.610 | (7.320)", "-1.03 | -4.99 | 1.414 | (5.589)", "-0.70 | -3.36 | 0.616 | 3.910", "-0.36 | -1.73 | 0.156 | 2.492", "0.00 | 0.00 | 0.000 | 1.343", "0.25 | 1.21 | 0.069 | 0.754", "0.50 | 2.41 | 0.266 | 0.335", "0.75 | 3.62 | 0.565 | 0.084", "1.00 | 4.83 | 0.923 | 0.000", "1.32 | 6.38 | (1.271) | 0.143", "1.66 | 8.01 | – | 0.608", "1.99 | 9.62 | – | 1.412", "2.33 | 11.26 | – | 2.614"]}, "host_crystal": {"primitive_cell_Å": ["5.1136 0.0000 -0.0068", "0.0000 5.1816 0.0000", "-0.8647 0.0000 5.2237"], "supercell_matrix": [[-1, 2, -1], [1, 2, 1], [2, -1, -1]], "nearest_image_Å": 12.4, "means_over_directions_in_r²SCAN": {"optical_permittivity": 4.55, "static_permittivity": 17.6, "mean_longitudinal_optical_phonon_meV": 83}, "masses_of_one_band_and_valley_in_HSE06": {"electron": {"density_of_states": 1.6, "harmonic_mean": 1.3}, "hole": {"density_of_states": 3.1, "harmonic_mean": 2.7}}}, "notes_on_the_results": {"notes_with_values_in_HSE06_unless_they_name_another_method": ["Ba_Hf–Nb_Hf(0) is never the lowest charge (a negative U), by at least 0.05 eV: +1 and -1 are equal at 1.41 eV from the valence band's edge.", "This Ba_Hf–Nb_Hf(-1) lies 0.04 eV above the lowest that was found at that charge. The level between the two charges' lowest states is at 1.36 eV from the valence band's edge."]}, "run_times": ["HSE06 relaxation and search for lower electronic states in our DFT code, 3 runs (144 atoms): 32 to 34 s each on one H100.", "HSE06 in our DFT code: both charges' relaxations, the points of both curves, and the searches for lower electronic states (144 atoms): 226 s on one H100.", "HSE06 relaxation of the perfect supercell, and band edges in the primitive cell, in our DFT code (144 atoms): 19 s on one H200.", "HSE06 electron–phonon couplings with the band edges in our DFT code (144 atoms): 152 s on one H100.", "DD-r²SCAN in our DFT code: both charges' relaxations, the points of both curves, and the searches for lower electronic states (144 atoms): 275 s on one H100.", "DD-r²SCAN relaxation of the perfect supercell, and band edges in the primitive cell, in our DFT code (144 atoms): 17 s on one H200.", "HISS in our DFT code: both charges' relaxations, the points of both curves, and the searches for lower electronic states (144 atoms): 306 s on one H100.", "HISS relaxation of the perfect supercell, and band edges in the primitive cell, in our DFT code (144 atoms): 49 s on one H200.", "r²SCAN in our DFT code: both charges' relaxations, the points of both curves, and the searches for lower electronic states (144 atoms): 1,292 s on 32 vCPUs (AMD EPYC 9755).", "r²SCAN relaxation of the perfect supercell, and band edges in the primitive cell, in our DFT code (144 atoms): 20 s on 32 vCPUs (AMD EPYC)."]}